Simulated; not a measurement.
{"formula": "Hf2Ta2Ir", "space_group": "I4/mmm", "property": "orbital make-up of the electronic states", "method": {"name": "r²SCAN, with Löwdin's projections of the states", "program": "our DFT code", "known_error": "In our tests on 61 crystals, our DFT code and VASP agreed within 0.05 eV on a centre and 1 point on a share nine times in ten, but another choice of orbitals often changes a share by 10 to 60% of itself, and typically moves a centre by 0.1 eV, or by 0.3 for an early metal's d and 0.7 for a metal's p."}, "notes": ["Our DFT code projects the states on free atoms' orbitals, made orthogonal by Löwdin's method, and our own script averages over energy, so counts and shares are approximate.", "A shell's centre is the mean energy of the middle 80% of its filled states, over all its element's atoms, and its marks are the means around their 10% and 90% points. Its count includes its share of the bonds, so a formally empty shell has one too.", "Energies are from the Fermi level, and states are counted down to −12 eV, or −17 for Hf 5d and Ta 5d. A shell may have gaps between its marks, so its centre is a mean and needn't be a level. Weight in a distant band can pull a mark far out, and the centre too.", "Densities of states are of both spins, and are converged to about 5%, except beside narrow peaks and in dips. Those at the Fermi level are averaged over about 0.1 eV, so beside a steep edge they take in its tail.", "The rest of the states lies in shells that aren't named, such as most elements' outer s, or in no orbital, as between the atoms. Most metals' empty p shells aren't projected on, so their neighbours' counts and shares take in part of that weight.", "These states are calculated without spin–orbit coupling, which would split Hf 5d, Ir 5d and Ta 5d."], "structure": {"cell": {"a": 3.319, "c": 16.663}, "sites": [["Hf", "4e", 0, 0, 0.4037], ["Ta", "4e", 0, 0, 0.2044], ["Ir", "2a", 0, 0, 0]], "relaxed_in": "r²SCAN", "starting_structure": "a calculated one from the Alexandria database"}, "values": {"filled_shells": {"Hf 5d": {"electrons_per_atom": 3.0, "centre_eV": -2.34, "lower_mark_eV": -4.7, "upper_mark_eV": -0.4}, "Ta 5d": {"electrons_per_atom": 4.1, "centre_eV": -1.61, "lower_mark_eV": -3.7, "upper_mark_eV": -0.3}, "Ir 5d": {"electrons_per_atom": 8.0, "centre_eV": -3.26, "lower_mark_eV": -4.7, "upper_mark_eV": -1.4}}, "states_at_the_fermi_level_per_eV_per_atom": 0.91, "mean_states_per_eV_per_atom_in_ranges_from_the_fermi_level": {"−1.5 to 0 eV": 1.1, "−0.3 to 0 eV": 1.03, "0 to 0.3 eV": 0.82, "0 to 1.5 eV": 0.58}, "shares_at_the_fermi_level_percent": {"Ta 5d": 43, "Hf 5d": 32, "Ir 5d": 10, "the rest": 16}, "states_at_the_fermi_level_per_eV_per_atom_of_its_element": {"Hf 5d": 0.72, "Ta 5d": 0.98, "Ir 5d": 0.44}}, "ground_state": {"method": "r²SCAN", "program": "our DFT code", "energy_above_hull_meV_per_atom": 81, "magnetic_order": "none"}, "notes_on_the_results": {"notes": ["Within 1.5 eV of the Fermi level the density of states, per eV and atom and averaged over about 0.1 eV, is highest (1.43) at −0.80 eV. It stays above half of that from −1.93 to +0.23 eV, which reaches beyond those 1.5 eV. Within 1.5 eV of the Fermi level it is lowest (0.45) at +1.30 eV."]}, "run_times": {"this_property": ["Our DFT code, r²SCAN single point with density of states (5 atoms, 11×11×11 k-mesh, 20×20×20 k-mesh for the density of states): 19 s on 16 vCPUs (AMD EPYC)."]}}